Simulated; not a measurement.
{"formula": "Sc(NH3)2Cl3", "space_group": "P-1", "property": "relaxed structure and formation energy", "method": {"name": "r²SCAN+rVV10", "program": "dft", "known_error": "On molecular and organic crystals with hydrogen in our tests, none with a Hubbard U, it put 14 formation energies 0.1 eV per atom below their measured enthalpies, and made volumes 5% too small, on average. Its competing phases and elements may have used any of our builds. Put on one zero, their energies agreed within 0.13 meV per atom in nine of ten, but about one magnetic run in fifty ended in another state."}, "notes": ["DFT took every step of the relaxation. No distortion of lower symmetry was looked for, except any that an order of spins or orbitals brings, so the crystal may be unstable against one.", "The hull is built from a list of measured and predicted phases of these elements, in the same method. Most of those were relaxed by a learned potential and then loosely by DFT, which in a few left the potential's cell as it was.", "In our tests the cohesive energies of 22 transition metals missed by 0.4 eV per atom on average, and a compound carries its elements' errors in proportion.", "The formation energy leaves out zero-point energy, which matters with so much hydrogen, and in our tests those of compounds rich in N–H bonds lay 0.06 to 0.19 eV per atom below their measured enthalpies.", "The cohesive energy is relative to free atoms, and not to free molecules.", "A label such as Sc1 counts that element's sites, in the structure's order.", "Our list of phases has no other structure of this formula, so none was compared.", "In a crystal of molecules, the gap in r²SCAN+rVV10 was typically 35 to 45% narrower than by G₀W₀ in our tests."], "caution": "Some of these results are doubtful; see the notes after them.", "structure": {"cell": {"a": 6.833, "b": 9.517, "c": 10.744, "alpha": 105.27, "beta": 91.35, "gamma": 109.06}, "sites": [["Sc", "2i", 0.1638, 0.2897, 0.1904], ["Sc", "2i", 0.3186, 0.7214, 0.3027], ["N", "2i", 0.1639, 0.2984, 0.4044], ["N", "2i", 0.1908, 0.3175, 0.9874], ["N", "2i", 0.3615, 0.0989, 0.6506], ["N", "2i", 0.3839, 0.1554, 0.1665], ["H", "2i", 0.0171, 0.2836, 0.4305], ["H", "2i", 0.0645, 0.2439, 0.9228], ["H", "2i", 0.2082, 0.2139, 0.4249], ["H", "2i", 0.2042, 0.4273, 0.9865], ["H", "2i", 0.2588, 0.4018, 0.4651], ["H", "2i", 0.2468, 0.1463, 0.6651], ["H", "2i", 0.3196, 0.2985, 0.9508], ["H", "2i", 0.3115, 0.0381, 0.1409], ["H", "2i", 0.3358, 0.026, 0.7078], ["H", "2i", 0.3269, 0.03, 0.5568], ["H", "2i", 0.4792, 0.1849, 0.251], ["H", "2i", 0.4805, 0.1777, 0.0976], ["Cl", "2i", 0.0126, 0.5124, 0.7586], ["Cl", "2i", 0.1371, 0.9074, 0.3429], ["Cl", "2i", 0.1473, 0.9305, 0.8711], ["Cl", "2i", 0.3385, 0.7195, 0.5313], ["Cl", "2i", 0.3367, 0.7275, 0.0762], ["Cl", "2i", 0.4984, 0.479, 0.7441]], "relaxed_in": "r²SCAN+rVV10", "before_relaxation": {"source": "a measured one from the Crystallography Open Database", "space_group": "P-1", "cell": {"a": 6.881, "b": 9.757, "c": 10.942, "alpha": 105.33, "beta": 90.94, "gamma": 109.74}, "sites": [["Sc", "2i", 0.1703, 0.2985, 0.1958], ["Sc", "2i", 0.3176, 0.7236, 0.3025], ["N", "2i", 0.176, 0.3038, 0.404], ["N", "2i", 0.1821, 0.3136, 0.9946], ["N", "2i", 0.3653, 0.097, 0.6492], ["N", "2i", 0.3812, 0.162, 0.1658], ["H", "2i", 0.06, 0.282, 0.424], ["H", "2i", 0.076, 0.28, 0.963], ["H", "2i", 0.206, 0.241, 0.409], ["H", "2i", 0.21, 0.423, 0.995], ["H", "2i", 0.226, 0.384, 0.451], ["H", "2i", 0.263, 0.122, 0.655], ["H", "2i", 0.271, 0.303, 0.968], ["H", "2i", 0.314, 0.077, 0.144], ["H", "2i", 0.339, 0.035, 0.692], ["H", "2i", 0.344, 0.053, 0.582], ["H", "2i", 0.432, 0.174, 0.23], ["H", "2i", 0.469, 0.192, 0.104], ["Cl", "2i", 0.0091, 0.512, 0.7576], ["Cl", "2i", 0.1336, 0.9004, 0.3421], ["Cl", "2i", 0.1405, 0.9198, 0.8637], ["Cl", "2i", 0.335, 0.7202, 0.5266], ["Cl", "2i", 0.3407, 0.7269, 0.0812], ["Cl", "2i", 0.4976, 0.4716, 0.7418]]}}, "values": {"formation_energy_eV_per_atom": -1.178, "energy_above_hull_meV_per_atom": 0, "cohesive_energy_eV_per_atom": 3.82, "band_gap_eV": 4.37, "gap_is_direct": false, "least_direct_gap_eV": 4.39, "density_g_per_cm3": 1.95, "volume_Å3_per_atom": 13.18, "magnetic_order": "none", "dimensions_of_bonding": 0, "is_polar": false, "nearest_neighbours_Å": {"N–H": 1.02, "Sc–N": 2.24, "Sc–Cl": 2.38, "H–Cl": 2.4}, "neighbours": {"Sc1": "3 N (1 at 2.25, 1 at 2.27 and 1 at 2.28 Å) and 3 Cl (1 at 2.38, 1 at 2.50 and 1 at 2.54 Å) [ScN₃Cl₃ octahedron, angles 83 to 96°]", "Sc2": "1 N at 2.24 Å and 5 Cl at 2.43 to 2.56 Å [ScNCl₅ octahedron, angles 85 to 95°]", "N1, N2, N3 and N4": "3 H at 1.02 Å and 1 Sc at 2.24 to 2.28 Å", "H1, H6, H7, H9, H10, H11 and H12": "1 N at 1.02 Å, facing 1 Cl at 2.40 to 2.50 Å (N–H···Cl 146 to 169°)", "H2, H5 and H8": "1 N at 1.02 Å, facing 1 Cl at 2.78 to 2.87 Å (N–H···Cl 117 to 143°)", "H3 and H4": "1 N at 1.02 Å, facing 1 Cl at 2.59 to 2.69 Å (N–H···Cl 142 to 155°)", "Cl1 and Cl6": "2 Sc at 2.50 to 2.56 Å (94 to 96° apart)", "Cl2": "1 H at 2.40 Å (bonded to another atom) and 1 Sc at 2.43 Å", "Cl3 and Cl5": "1 Sc at 2.38 to 2.45 Å", "Cl4": "2 H at 2.42 and 2.47 Å (bonded to other atoms) and 1 Sc at 2.46 Å"}, "shortest_distances_of_other_pairs_Å": {"Sc–Sc": 3.73}, "lowest_mixture_of_other_formulas": [{"formula": "Sc(NH3)3Cl3", "space_group": "P-1", "share_of_atoms": 0.667, "formation_energy_eV_per_atom": -1.004, "structure_is_by_analogy": true}, {"formula": "Sc(NH3)Cl3", "space_group": "P-1", "share_of_atoms": 0.333, "formation_energy_eV_per_atom": -1.516, "structure_is_from": "the Materials Project"}], "energy_above_that_mixture_meV_per_atom": -3}, "measured": ["The calculation began from the structure of COD 1535278 (Meyer and Klein, Zeitschrift für anorganische und allgemeine Chemie 628, 1447, 2002).", "Measured: volume 13.80 Å³/atom (diffraction)."], "notes_on_the_results": {"notes": ["Through its 3 N and 3 Cl, Sc1 shares an edge with 1 Sc. Through its 1 N and 5 Cl, Sc2 shares an edge with 1 Sc.", "The strongest bonds, judged by their lengths, form separate Sc₂N₄H₁₂Cl₆ groups, and the shortest contact between those is H–Cl at 2.40 Å. Between atoms other than H it is N–Cl at 3.31 Å.", "Started from a learned potential's guess instead, DFT ends with 6 of the 48 atoms over 0.15 Å from the places that are given, by up to 0.80 Å for H. That is 8 meV lower for all 48 atoms together.", "The formation energy is relative to hcp Sc (ferromagnetic in r²SCAN+rVV10, unlike the real metal; the moments lower that metal by about 40 meV per Sc atom), N₂ molecules, H₂ molecules and Cl₂ molecules.", "The relaxed crystal is itself among the listed phases, one from the Materials Project, and the Materials Project or the COD lists a sample in its space group.", "No moments survive from a start with parallel spins.", "The band gap is indirect, from a point near k = (0.29, −0.5, 0.19) to the zone-boundary point k = (0, 0.5, 0). The least direct gap lies at the zone-boundary point k = (0, 0.5, −0.5). Here k is in the reciprocal axes of the conventional cell."]}, "run_times": {"relaxation_and_ground_state": ["The learned potential PET-MAD, first guess at the structure, which DFT may not use (48 atoms): 31 s on 4 vCPUs (AMD EPYC).", "r²SCAN+rVV10 single point, 2 runs (48 atoms, 16 k-points, spin-polarised): 14 s each on 16 vCPUs (AMD EPYC).", "r²SCAN+rVV10 relaxation, 5 runs (48 atoms): from 21 s (12 k-points, 8 steps) to 24 s (16 k-points, 9 steps) on 16 vCPUs (AMD EPYC), summing to 1.9 min.", "r²SCAN+rVV10 single point with band energies, 2 runs (48 atoms, 16 k-points): 19 s (bands at 45 k-points) and 22 s (bands at 77 k-points) on 16 vCPUs (AMD EPYC).", "Together these used 50 vCPU-minutes."]}}